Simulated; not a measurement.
{"formula": "Rh2AgSn", "space_group": "Fm-3m", "property": "relaxed structure and formation energy", "method": {"name": "r²SCAN", "program": "dft", "known_error": "On alloys and other crystals with few anions or none in our tests, it missed measured formation enthalpies by 0.05 eV per atom and volumes by 1.5% on average. Its competing phases and elements may have used any of our builds. Put on one zero, their energies agreed within 0.13 meV per atom in nine of ten, but about one magnetic run in fifty ended in another state."}, "notes": ["A learned potential took the relaxation's first steps, and DFT finished it. No distortion of lower symmetry was looked for, except any that an order of spins or orbitals brings, so the crystal may be unstable against one.", "The values with spin–orbit coupling rest on a further run, with no atom moved. All the others leave it out.", "The hull is built from a list of measured and predicted phases of these elements, in the same method. Most of those were relaxed by a learned potential and then loosely by DFT, which in a few left the potential's cell as it was.", "In our tests the cohesive energies of 22 transition metals missed by 0.4 eV per atom on average, and a compound carries its elements' errors in proportion.", "The states at the Fermi level are averaged over about 0.1 eV.", "The formation energy is relative to fcc Rh, fcc Ag and grey Sn.", "Our list of phases has no other structure of this formula, so none was compared.", "r²SCAN puts grey tin, the reference for Sn, about 0.1 eV per atom too far below white tin, the metal (against the real difference in Mehl et al., arXiv:2010.07168). So a metal's formation energy can be about 0.1 eV too high for each Sn atom, as our fit to measured intermetallics also finds, with a wide scatter. That changes its energy above the hull only where elemental Sn is a competing phase."], "values": {"formation_energy_eV_per_atom": -0.252, "energy_above_hull_meV_per_atom": 28, "cohesive_energy_eV_per_atom": 4.51, "band_gap_eV": 0.0, "states_at_fermi_level_per_eV_per_atom": 0.4, "unenhanced_sommerfeld_coefficient_mJ_per_K2_per_mol_of_atoms": 0.95, "density_g_per_cm3": 11.32, "volume_Å3_per_atom": 15.86, "magnetic_order": "none", "formation_energy_with_spin_orbit_eV_per_atom": -0.25, "band_gap_with_spin_orbit_eV": 0.0, "states_at_fermi_level_with_spin_orbit_per_eV_per_atom": 0.4, "dimensions_of_bonding": 3, "is_polar": false, "nearest_neighbours_Å": {"Rh–Ag": 2.74, "Rh–Sn": 2.74}, "neighbours": {"Rh": "4 Sn at 2.74 Å, 4 Ag at 2.74 Å and 6 Rh at 3.17 Å", "Ag": "8 Rh at 2.74 Å and 6 Sn at 3.17 Å", "Sn": "8 Rh at 2.74 Å and 6 Ag at 3.17 Å"}, "lowest_mixture_of_other_formulas": [{"formula": "Rh2Sn", "space_group": "Pnma", "share_of_atoms": 0.75, "formation_energy_eV_per_atom": -0.373, "structure_is_from": "the Materials Project"}, {"formula": "Ag", "share_of_atoms": 0.25}], "energy_above_that_mixture_meV_per_atom": 28}, "structure": {"cell": {"a": 6.331}, "sites": [["Rh", "8c", 0.25, 0.25, 0.25], ["Ag", "4a", 0, 0, 0], ["Sn", "4b", 0.5, 0.5, 0.5]], "relaxed_in": "r²SCAN", "before_relaxation": {"source": "a calculated one from the Alexandria database", "space_group": "Fm-3m", "cell": {"a": 6.394}, "sites": [["Rh", "8c", 0.25, 0.25, 0.25], ["Ag", "4a", 0, 0, 0], ["Sn", "4b", 0.5, 0.5, 0.5]]}}, "notes_on_the_results": {"notes": ["The relaxed crystal is itself among the listed phases, one built by analogy with a form of Rh₂CuSn.", "No lower state came from starting with parallel spins."]}, "run_times": {"relaxation_and_ground_state": ["The learned potential PET-MAD, first guess at the structure, which DFT may not use (4 atoms): 13 s on 4 vCPUs (AMD EPYC).", "r²SCAN single point, 4 runs (4 atoms): from 5 s (5×5×5 k-mesh, spin-polarised) to 7 s (8×8×8 k-mesh, spin-polarised, light settings) on 4 vCPUs (AMD EPYC), summing to 24 s.", "r²SCAN relaxation, 2 runs (4 atoms): 8 s (9×9×9 k-mesh, 5 steps) and 13 s (15×15×15 k-mesh, 2 steps) on 4 vCPUs (AMD EPYC).", "r²SCAN single point with band energies (4 atoms, 9×9×9 k-mesh, bands at 132 k-points): 10 s on 4 vCPUs (AMD EPYC).", "r²SCAN single point with density of states (4 atoms, 13×13×13 k-mesh): 13 s on 4 vCPUs (AMD EPYC).", "r²SCAN+SOC single point with density of states (4 atoms, 13×13×13 k-mesh): 10 s on 16 vCPUs (AMD EPYC).", "Together these used 8.1 vCPU-minutes."]}}